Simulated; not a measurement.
{"material": "amorphous Al₅₄Ba₂₅Si₁₆Zr₅ oxide", "nominal_atomic_percent": {"Al": 21.77, "Ba": 10.08, "O": 59.68, "Si": 6.45, "Zr": 2.02}, "how_its_cells_were_made": "The learned potential PET-MAD-S 1.6 cooled 6 melts of about 101 atoms (starting temperature 3200 to 4100 K) at 71 to 90 K/ps, with its pressure corrected to DFT's, to 45% of their starting temperature, and then to 300 K in a few ps. VASP, in r²SCAN+rVV10 without spin, then relaxed each glass's atoms and volume at 0 K. Springs kept the hot anions from pairing. So fast a quench leaves more disorder than a real glass has, and the composition may really crystallise or unmix.", "cell": "Number 4 of 6. One cell's values scatter about the glass's.", "atoms_in_the_cell": {"Al": 22, "Ba": 10, "O": 61, "Si": 7, "Zr": 2}, "structure": {"method": "A learned potential's quench, last relaxed in r²SCAN+rVV10 by our DFT code.", "cubic_cell_side_angstrom": 11.545, "positions_angstrom": {"Al": [[4.59, 8.08, 9.13], [7.39, 11.53, 7.09], [7.84, 9.3, 9.15], [7.22, 3.03, 7.85], [9.32, 1.43, 8.95], [2.08, 0.58, 5.22], [6.94, 9.34, 5.76], [5.97, 5.85, 7.61], [10.05, 4.09, 7.54], [11.49, 6.0, 9.5], [2.52, 11.33, 2.13], [5.42, 11.04, 1.77], [4.1, 10.08, 6.55], [3.04, 3.25, 5.54], [6.91, 0.32, 4.05], [4.35, 1.67, 3.47], [5.58, 8.78, 11.34], [10.36, 6.08, 1.13], [0.02, 10.41, 3.66], [9.36, 0.88, 2.5], [0.71, 4.66, 4.97], [4.99, 1.18, 6.47]], "Ba": [[8.55, 4.03, 4.17], [4.25, 5.11, 2.31], [2.5, 7.06, 6.79], [0.94, 8.68, 0.17], [10.49, 1.44, 5.66], [10.25, 7.94, 6.68], [8.6, 8.98, 2.3], [3.6, 3.96, 9.0], [6.83, 2.46, 0.17], [4.12, 11.2, 9.66]], "O": [[5.48, 6.42, 6.03], [10.54, 2.14, 2.86], [8.7, 6.6, 1.22], [0.51, 7.2, 8.41], [10.57, 2.67, 8.51], [5.53, 11.18, 7.38], [8.82, 0.53, 0.86], [3.18, 3.43, 0.67], [8.52, 3.69, 6.87], [5.19, 1.22, 2.01], [10.33, 0.85, 10.32], [6.71, 1.67, 6.89], [9.04, 0.41, 7.59], [9.04, 8.0, 9.28], [6.22, 8.73, 9.64], [6.44, 7.58, 0.66], [7.65, 9.59, 7.41], [9.98, 11.02, 3.31], [6.02, 4.22, 8.17], [4.59, 6.46, 8.57], [0.79, 4.45, 9.55], [5.24, 9.42, 5.35], [7.44, 7.89, 4.88], [3.79, 9.12, 8.0], [6.67, 10.59, 2.87], [3.36, 0.15, 6.35], [3.91, 10.18, 2.28], [2.84, 0.71, 3.58], [0.74, 4.02, 3.31], [2.29, 4.8, 5.73], [7.9, 2.35, 9.34], [8.02, 1.53, 3.45], [3.94, 3.24, 4.01], [4.08, 2.66, 6.82], [7.59, 6.5, 7.81], [1.11, 10.37, 2.3], [9.86, 5.53, 8.69], [3.94, 8.43, 10.75], [5.04, 7.37, 3.63], [0.62, 11.22, 5.07], [5.4, 0.97, 4.7], [0.29, 6.39, 4.77], [11.13, 6.41, 11.15], [6.73, 5.48, 3.86], [7.61, 10.95, 5.38], [2.78, 9.27, 5.47], [10.94, 4.23, 6.06], [11.31, 7.16, 2.16], [6.52, 4.9, 0.92], [5.7, 10.46, 0.18], [8.35, 10.69, 10.11], [10.35, 9.99, 0.21], [4.58, 1.93, 10.58], [2.12, 7.65, 3.25], [7.77, 5.92, 10.43], [2.8, 0.6, 0.63], [1.6, 2.21, 5.56], [0.26, 2.95, 0.7], [11.26, 8.75, 4.18], [10.16, 4.52, 1.88], [2.07, 1.94, 10.16]], "Si": [[0.52, 7.46, 3.57], [3.2, 2.04, 11.47], [6.22, 6.77, 4.63], [9.5, 11.2, 11.18], [7.31, 6.2, 0.46], [11.3, 3.4, 2.19], [8.51, 6.48, 9.12]], "Zr": [[0.28, 2.69, 10.29], [3.74, 8.84, 3.84]]}}, "density": {"method": "The volume that VASP's r²SCAN+rVV10 gave after the learned potential's quench.", "known_error": "It was 4% from the measured density (root mean square) in 45 oxide glasses and dense films.", "g_per_cm3": 3.58}, "thermal_conductivity": {"method": "Calculated by the harmonic theory of Allen and Feldman, in r²SCAN+rVV10 without spin, by our plane-wave PAW DFT code. That relaxed the cell's atoms again at its volume, to 0.003 eV/Å, and found its force constants by perturbation theory, at 500 eV and Γ. They were interpolated to 4×4×4 wavevectors, with the long-ranged forces of the Born charges. A mode's diffusivity sums its couplings to the others by the heat flux, and we gave that sum's delta function a Gaussian's standard deviation of 1.3 meV, which is four spacings of the lower half of the modes. The modes have Bose–Einstein statistics, and the structure is frozen at every temperature. Anharmonicity, the long free paths of sound waves, any electrons' heat and a film's interfaces are left out.", "known_error": "It usually reads low, and it failed its check on films. For about 55 bulk oxide glasses at room temperature, it gave a median 0.8 of the measured value, and 0.65 to 1.1 for eight in ten. About a quarter of those were measured as diffusivities, which we multiplied by our own heat capacities. For 19 oxide and nitride films the median was 0.8 too, but that range was 0.5 to 1.6, and it predicted the changes between one laboratory's films no better than assuming none. In–Zn and In–Ga–Zn oxides read 0.45 to 0.75, and no oxide of Hf or Zr could be checked. Other temperatures are nearly unchecked, and the cold values can be much lower still, as Si₃N₄'s was at 100 K.", "at_300_k_w_per_m_k": 0.637, "along_x_y_and_z_at_300_k_w_per_m_k": [0.57, 0.703, 0.639], "by_temperature_w_per_m_k": {"100 K": 0.322, "150 K": 0.443, "200 K": 0.528, "250 K": 0.591, "300 K": 0.637, "400 K": 0.699, "500 K": 0.735, "600 K": 0.758}}, "dielectric_response": {"method": "Perturbation theory in r²SCAN+rVV10 by our DFT code, on a shifted 2×2×2 mesh, with the ions' part from the harmonic modes at Γ. One soft mode can dominate that part in a cell.", "known_error": "These weren't themselves checked against measurements. In 356 oxide cells both constants were a median 2% above those of a method in VASP, whose static constant erred by about 25% against measured oxides. That one was 1.6 to 1.8 times too high for five of nine films with much La or Zr, and only 0.4 to 0.6 of the four highest measured constants, those of Nb₂O₅, SrTa₂O₆, LaLuO₃ and a bismuth borate.", "electronic_dielectric_constant": 2.73, "static_dielectric_constant": 8.86, "mean_born_charges_e": {"Al": 2.56, "Ba": 2.63, "O": -1.86, "Si": 3.16, "Zr": 4.17}}, "run_times": ["r²SCAN+rVV10 relaxation, perturbation theory with a field and Allen–Feldman sums in our DFT code (102 atoms): 451 s on 16 vCPUs (AMD EPYC)."]}